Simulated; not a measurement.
{"formula": "GdMo2Al4", "space_group": "I4/mmm", "property": "orbital make-up of the electronic states", "method": {"name": "r²SCAN, with Löwdin's projections of the states", "program": "our DFT code", "known_error": "In our tests on 61 crystals, our DFT code and VASP agreed within 0.05 eV on a centre and 1 point on a share nine times in ten, but another choice of orbitals often changes a share by 10 to 60% of itself, and typically moves a centre by 0.1 eV, or by 0.3 for an early metal's d and 0.7 for a metal's p."}, "notes": ["Our DFT code projects the states on free atoms' orbitals, made orthogonal by Löwdin's method, and our own script averages over energy, so counts and shares are approximate.", "A shell's centre is the mean energy of the middle 80% of its filled states, over all its element's atoms, and its marks are the means around their 10% and 90% points. Its count includes its share of the bonds, so a formally empty shell has one too.", "r²SCAN puts Gd's filled 4f states about 3 eV too high, and its empty ones too low.", "Energies are from the Fermi level, and states are counted down to −12 eV, or −17 for Gd 5d, Mo 4d and Al 3p. A shell may have gaps between its marks, so its centre is a mean and needn't be a level. Weight in a distant band can pull a mark far out, and the centre too.", "Densities of states are of both spins, and are converged to about 5%, except beside narrow peaks and in dips. Those at the Fermi level are averaged over about 0.1 eV, so beside a steep edge they take in its tail.", "The rest of the states lies in shells that aren't named, such as most elements' outer s, or in no orbital, as between the atoms. Most metals' empty p shells aren't projected on, so their neighbours' counts and shares take in part of that weight.", "The d shell of Gd is wide enough to take in part of the neighbours' states, so its weight in the filled states and at the Fermi level can be too high.", "These states are calculated without spin–orbit coupling, which would split Gd 4f.", "The remaining notes are on the crystal's structure and ground state.", "r²SCAN can choose the wrong magnetic order in a metal."], "values": {"filled_shells": {"Gd 5d": {"electrons_per_atom": 2.4, "centre_eV": -2.5, "lower_mark_eV": -6.2, "upper_mark_eV": -0.6}, "Gd 4f": {"electrons_per_atom": 7.0, "centre_eV": -4.99, "lower_mark_eV": -5.1, "upper_mark_eV": -4.9}, "Mo 4d": {"electrons_per_atom": 5.4, "centre_eV": -2.19, "lower_mark_eV": -4.6, "upper_mark_eV": -0.6}, "Al 3p": {"electrons_per_atom": 2.1, "centre_eV": -3.14, "lower_mark_eV": -6.6, "upper_mark_eV": -1.0}}, "states_at_the_fermi_level_per_eV_per_atom": 0.49, "mean_states_per_eV_per_atom_in_ranges_from_the_fermi_level": {"−1.5 to 0 eV": 0.6, "−0.3 to 0 eV": 0.47, "0 to 0.3 eV": 0.42, "0 to 1.5 eV": 0.49}, "shares_at_the_fermi_level_percent": {"Mo 4d": 62, "Al 3p": 15, "Gd 5d": 14, "Gd 4f": 1, "the rest": 8}, "states_at_the_fermi_level_per_eV_per_atom_of_its_element": {"Gd 5d": 0.48, "Gd 4f": 0.018, "Mo 4d": 1.06, "Al 3p": 0.13}}, "structure": {"cell": {"a": 6.739, "c": 5.337}, "sites": [["Gd", "2a", 0, 0, 0], ["Mo", "4d", 0, 0.5, 0.25], ["Al", "8h", 0.3058, 0.3058, 0]], "relaxed_in": "r²SCAN", "starting_structure": "a calculated one from the Open Quantum Materials Database"}, "ground_state": {"method": "r²SCAN", "program": "our DFT code", "energy_above_hull_meV_per_atom": 27, "magnetic_order": "ferromagnetic"}, "notes_on_the_results": {"notes": ["Within 1.5 eV of the Fermi level the density of states, per eV and atom and averaged over about 0.1 eV, is highest (0.97) at −0.85 eV. It stays above half of that from −2.73 to −0.58 eV, which reaches beyond those 1.5 eV. Within 1.5 eV of the Fermi level it is lowest (0.34) at −0.40 eV."]}, "run_times": {"this_property": ["Our DFT code, r²SCAN single point with density of states (7 atoms, 9×9×9 k-mesh, 16×16×16 k-mesh for the density of states, spin-polarised): 40 s on 16 vCPUs (AMD EPYC)."]}}